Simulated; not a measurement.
{"formula": "YScZn3", "space_group": "C2/m", "property": "plasma frequency and Fermi velocity", "method": {"name": "r²SCAN", "program": "The DFT code and BoltzTraP2 26.3.1", "known_error": "In our tests on 28 metals, its plasma frequencies missed the measured ones by 13% in the median and were mostly too high, most of all in the magnets Fe and FeSn, at 1.7 and 2.6 times the measured."}, "notes": ["BoltzTraP2 interpolated the bands from 295 irreducible k-points. The sums over the Fermi surface are at 300 K, without spin–orbit coupling. The plasma frequency is Drude's, unscreened. All electrons are taken to have one mean free path λ, which isn't calculated. Correlations that make electrons heavier are left out."], "values": {"plasma_frequency_eV": 2.73, "rms_fermi_velocity_1e5_m_per_s": 3.78, "resistivity_times_mean_free_path_1e-16_ohm_m2": 25.7, "lowest_plasma_frequency_eV": 2.04, "highest_plasma_frequency_eV": 3.29, "resistivity_times_mean_free_path_along_best_axis_1e-16_ohm_m2": 17.5, "resistivity_times_mean_free_path_along_worst_axis_1e-16_ohm_m2": 47.2}, "structure": {"cell": {"a": 17.163, "b": 4.304, "c": 5.435, "beta": 103.03}, "sites": [["Y", "4i", 0.0715, 0, 0.3038], ["Sc", "4i", 0.2764, 0, 0.3205], ["Zn", "4i", 0.1469, 0, 0.8569], ["Zn", "4i", 0.3241, 0, 0.8528], ["Zn", "4i", 0.4439, 0, 0.2418]], "relaxed_in": "r²SCAN", "starting_structure": "a calculated one from the Alexandria database"}, "ground_state": {"method": "r²SCAN", "program": "dft", "energy_above_hull_meV_per_atom": 89, "magnetic_order": "none"}, "notes_on_the_results": {"notes": ["The plasma frequency is 3.29 eV along b, 2.70 at 5° from the normal to the ab plane and 2.04 at 5° from a, with a root mean square of 2.73. On their own k-mesh, these sums have 0.39 states per eV and atom at the Fermi level.", "The resistivity times λ is 17.5 × 10⁻¹⁶ Ω m² along b, 26.1 normal to the ab plane and 47.2 along a, with a harmonic mean of 25.7."]}, "run_times": {"this_property": ["r²SCAN single point with band energies, 3 runs (10 atoms, 243 k-points): from 9 s (bands at 112 k-points) to 11 s (bands at 320 k-points) on 16 vCPUs (AMD EPYC), summing to 29 s.", "BoltzTraP2, band interpolation and Boltzmann transport, 2 runs (10 atoms, 6 bands): 3 s (112 irreducible k-points) and 4 s (295 irreducible k-points) on 4 vCPUs (AMD EPYC).", "Together these used 8.2 vCPU-minutes."]}}